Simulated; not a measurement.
{"formula": "Li4Be3(PO4)3Br", "space_group": "P-43n", "property": "Raman spectrum", "method": {"name": "harmonic modes at Γ, from force constants, Born charges and Raman tensors by perturbation theory in r²SCAN, with Placzek's formula for a powder's areas at 532 nm and 300 K, off resonance", "program": "The DFT code, with our own scripts for the modes, their symmetries and their areas", "known_error": "In our tests on 40 insulators, half of 110 measured Raman lines were met within 1.4%, and nine in ten within 7%; the line of largest area was the one that is measured strongest in 8 of 10 crystals (whose spectra we took from memory), and no efficiency was set against a measured one."}, "notes": ["Strongest means of largest area. Widths aren't calculated, and a narrow line may stand taller.", "Only a few kinds of bond are examined in naming a mode's motion, so it may also stretch others.", "Polar modes are given at their transverse frequencies, with only the Raman area that is scattered within about 15 cm⁻¹ of those. Their longitudinal and oblique waves scatter at other frequencies, and are left out of the lines, the total and the shares.", "Stability away from Γ wasn't calculated.", "The remaining notes are on the crystal's structure and ground state.", "The gap in r²SCAN is typically 20 to 30% too narrow, by our tests."], "structure": {"cell": {"a": 8.07}, "sites": [["Li", "8e", 0.1828, 0.1828, 0.1828], ["Be", "6c", 0.25, 0.5, 0], ["P", "6d", 0.25, 0, 0.5], ["O", "24i", 0.0814, 0.3639, 0.6444], ["Br", "2a", 0, 0, 0]], "relaxed_in": "r²SCAN", "starting_structure": "a calculated one from the Materials Project"}, "values": {"lines_allowed_by_symmetry": 32, "strongest_line_cm-1": 1008, "strongest_line_percent_of_area": 49, "strongest_line_efficiency_1e-9_per_cm_per_sr": 31, "total_efficiency_1e-9_per_cm_per_sr": 63, "lines": [{"frequency_cm-1": 93, "symmetry": "T2", "area_percent_of_strongest": "<1", "kinetic_energy_and_motion": "Br 78%"}, {"frequency_cm-1": 151, "symmetry": "T2", "area_percent_of_strongest": "<1", "kinetic_energy_and_motion": "O 68%, P 25%"}, {"frequency_cm-1": 174, "symmetry": "T2", "area_percent_of_strongest": 1, "kinetic_energy_and_motion": "O 88%"}, {"frequency_cm-1": 219, "symmetry": "E", "area_percent_of_strongest": 3, "kinetic_energy_and_motion": "O 72%, P 18%"}, {"frequency_cm-1": 242, "symmetry": "T2", "area_percent_of_strongest": "<1", "kinetic_energy_and_motion": "O 50%, P 29%, Li 16%"}, {"frequency_cm-1": 285, "symmetry": "A1", "area_percent_of_strongest": 2, "kinetic_energy_and_motion": "O 73%, Li 27%"}, {"frequency_cm-1": 311, "symmetry": "T2", "area_percent_of_strongest": 5, "kinetic_energy_and_motion": "O 54%, Li 42%"}, {"frequency_cm-1": 311, "symmetry": "E", "area_percent_of_strongest": "<1", "kinetic_energy_and_motion": "O 79%, P 15%"}, {"frequency_cm-1": 319, "symmetry": "T2", "area_percent_of_strongest": 1, "kinetic_energy_and_motion": "Li 67%, O 27%"}, {"frequency_cm-1": 367, "symmetry": "E", "area_percent_of_strongest": "<1", "kinetic_energy_and_motion": "Li 91%"}, {"frequency_cm-1": 385, "symmetry": "A1", "area_percent_of_strongest": 7, "kinetic_energy_and_motion": "Li 69%, O 31%"}, {"frequency_cm-1": 393, "symmetry": "T2", "area_percent_of_strongest": 2, "kinetic_energy_and_motion": "Li 64%, O 28%"}, {"frequency_cm-1": 398, "symmetry": "T2", "area_percent_of_strongest": 1, "kinetic_energy_and_motion": "Li 66%, O 21%"}, {"frequency_cm-1": 406, "symmetry": "E", "area_percent_of_strongest": 2, "kinetic_energy_and_motion": "Li 74%, O 25%"}, {"frequency_cm-1": 475, "symmetry": "T2", "area_percent_of_strongest": "<1", "kinetic_energy_and_motion": "O 66%"}, {"frequency_cm-1": 504, "symmetry": "E", "area_percent_of_strongest": 8, "kinetic_energy_and_motion": "O 75%, P 15%"}, {"frequency_cm-1": 519, "symmetry": "T2", "area_percent_of_strongest": 4, "kinetic_energy_and_motion": "O 55%, Be 23%"}, {"frequency_cm-1": 544, "symmetry": "A1", "area_percent_of_strongest": 28, "kinetic_energy_and_motion": "O 96%"}, {"frequency_cm-1": 544, "symmetry": "E", "area_percent_of_strongest": "<1", "kinetic_energy_and_motion": "O 82%"}, {"frequency_cm-1": 551, "symmetry": "T2", "area_percent_of_strongest": 2, "kinetic_energy_and_motion": "O 57%, Be 25%, P 15%"}, {"frequency_cm-1": 578, "symmetry": "T2", "area_percent_of_strongest": 12, "kinetic_energy_and_motion": "O 66%, P 19%"}, {"frequency_cm-1": 617, "symmetry": "E", "area_percent_of_strongest": "<1", "kinetic_energy_and_motion": "O 87%"}, {"frequency_cm-1": 741, "symmetry": "T2", "area_percent_of_strongest": "<1", "kinetic_energy_and_motion": "Be 78%, O 18%; stretches Be–O"}, {"frequency_cm-1": 745, "symmetry": "E", "area_percent_of_strongest": "<1", "kinetic_energy_and_motion": "Be 68%, O 25%; stretches Be–O"}, {"frequency_cm-1": 785, "symmetry": "T2", "area_percent_of_strongest": "<1", "kinetic_energy_and_motion": "Be 59%, O 33%; stretches Be–O"}, {"frequency_cm-1": 806, "symmetry": "T2", "area_percent_of_strongest": "<1", "kinetic_energy_and_motion": "Be 58%, O 35%; stretches Be–O"}, {"frequency_cm-1": 1008, "symmetry": "A1", "area_percent_of_strongest": 100, "kinetic_energy_and_motion": "O 100%; stretches P–O"}, {"frequency_cm-1": 1034, "symmetry": "T2", "area_percent_of_strongest": 6, "kinetic_energy_and_motion": "O 61%, P 39%; stretches P–O"}, {"frequency_cm-1": 1038, "symmetry": "E", "area_percent_of_strongest": "<1", "kinetic_energy_and_motion": "O 85%; stretches P–O and Be–O"}, {"frequency_cm-1": 1051, "symmetry": "T2", "area_percent_of_strongest": 1, "kinetic_energy_and_motion": "O 57%, P 42%; stretches P–O"}, {"frequency_cm-1": 1071, "symmetry": "T2", "area_percent_of_strongest": 10, "kinetic_energy_and_motion": "O 58%, P 42%; stretches P–O"}, {"frequency_cm-1": 1134, "symmetry": "E", "area_percent_of_strongest": 5, "kinetic_energy_and_motion": "O 61%, P 38%; stretches P–O"}], "optical_modes_by_where_symmetry_allows_them": {"Raman": "4A1 + 10E", "Raman and infrared": "18T2", "neither Raman nor infrared": "6A2 + 17T1"}, "mean_electronic_permittivity": 2.47}, "ground_state": {"method": "r²SCAN", "program": "dft", "energy_above_hull_meV_per_atom": 0, "magnetic_order": "none"}, "notes_on_the_results": {"notes": ["In the vibration at 1008 cm⁻¹, with the largest move of an atom taken as 0.1 Å, the first-order changes of length include +0.10 Å for P–O (1.54 Å long), −0.08 Å for Be–O (1.62 Å long) and −0.03 Å for Li–O (1.96 Å long)."]}, "run_times": {"this_property": ["r²SCAN DFPT Γ-point phonons, permittivity and Born charges with their ground state (46 atoms, 3×3×3 k-mesh, further k-points of its own for the field's response): 62 s on 16 vCPUs (AMD EPYC).", "r²SCAN DFPT Raman tensors and χ⁽²⁾ with their ground state (46 atoms, 2×2×2 k-mesh, 3×3×3 k-mesh for the density and further k-points of its own for the field's response): 40 s on 16 vCPUs (AMD EPYC).", "Together these used 27 vCPU-minutes."]}}